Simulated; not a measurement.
{"formula": "K2Zn(H2P2O7)2·2H2O", "space_group": "P-1", "property": "point defect", "of": {"defect": "interstitial H"}, "method": {"name": "DD-RSH-CAM supercell at one k-point, with the atoms held where r²SCAN left them after a search in PBEsol, and corrected for its size", "program": "VASP 6.6.1, with our DFT code for the band gap and the permittivities, and pydefect 0.10.1 for the correction", "known_error": "Hydrogen's levels were 0.13 eV from measured ones on average in eight semiconductors, though in wide gaps it came out deep where a shallow state is also seen."}, "notes": ["Only its likeliest places were calculated, so a lower one may have been missed. Only the nearest neighbours are listed, so longer bonds may be left out.", "In our tests on nine oxides of Zn, Cd or main-group metals, DD-RSH-CAM's gap was always wider than the measured one, by 0.7 eV on average. So this gap may be too wide, and levels may lie nearer one edge or both than is given.", "The remaining notes are on the crystal's structure and ground state.", "The gap in r²SCAN is typically 20 to 30% too narrow, by our tests."], "caution": "Some of these results are doubtful; see the notes after them.", "structure": {"cell": {"a": 6.835, "b": 7.364, "c": 7.549, "alpha": 80.39, "beta": 72.46, "gamma": 82.96}, "sites": [["K", "2i", 0.3898, 0.7611, 0.2008], ["Zn", "1a", 0, 0, 0], ["H", "2i", 0.113, 0.3133, 0.7837], ["H", "2i", 0.1278, 0.1747, 0.642], ["H", "2i", 0.2508, 0.4529, 0.0315], ["H", "2i", 0.4477, 0.2259, 0.4266], ["P", "2i", 0.179, 0.2232, 0.2539], ["P", "2i", 0.2502, 0.6873, 0.7409], ["O", "2i", 0.0487, 0.2084, 0.7657], ["O", "2i", 0.0626, 0.7345, 0.6484], ["O", "2i", 0.2079, 0.1046, 0.1027], ["O", "2i", 0.2432, 0.8242, 0.8697], ["O", "2i", 0.2417, 0.488, 0.8317], ["O", "2i", 0.2661, 0.1433, 0.413], ["O", "2i", 0.2671, 0.4153, 0.1639], ["O", "2i", 0.4343, 0.7099, 0.5591]], "relaxed_in": "r²SCAN", "starting_structure": "a measured one from the Crystallography Open Database"}, "values": {"host_band_gap_eV": 10.39, "stable_charges": [1, -1], "transition_levels": [{"charges": "+1/-1", "above_valence_band_eV": 6.56, "below_conduction_band_eV": 3.83}]}, "ground_state": {"method": "r²SCAN", "program": "our DFT code", "energy_above_hull_meV_per_atom": 0, "magnetic_order": "none"}, "notes_on_the_results": {"notes": ["Charges from +1 to −1 were calculated, in a supercell of 93 atoms whose images lie 9.6 Å apart. There, at one mean-value k-point, away from Γ, VASP relaxed about 19 defect structures with PBEsol, and then, with r²SCAN, the best at each charge that the defect held. A relaxation stops, often at its first step in the second functional, once it is predicted to gain under 4 meV more in the first or 8 meV in the second, and that gain is counted. One that runs out of steps may have up to 50 meV left. The size correction (after Kumagai and Oba) uses a static permittivity of 5.1 to 6.6 by axis.", "VASP then ran DD-RSH-CAM on three of the defect's structures and on the perfect cell, with the atoms held. Those are the states that were stable in r²SCAN or might become so, and the hybrid hasn't tested any other charge. The valence-band top is the perfect cell's highest level, moved by r²SCAN's step from its k-point to the true top, and the gap of 10.4 eV is DD-RSH-CAM's by our DFT code. DD-RSH-CAM's share of exact exchange falls from 100% at short range to 43% at long range, which is the inverse of the crystal's electronic permittivity, and is half way between at 0.3 Å.", "As the Fermi level rises through the gap, the defect's charge goes from +1 to −1. (+1/−1) lies 6.56 eV above the valence-band top and 3.83 eV below the conduction-band bottom. It takes more than one electron at once (negative U), and there the charge 0 lies 1.16 eV higher.", "Counting from the valence-band top, the study from r²SCAN's energies, in HSE06's gap of 7.1 eV, has (+1/−1) at 4.07 eV. That puts (+1/−1) 3.07 eV below HSE06's conduction-band bottom.", "At a charge of +1, it has 1 O at 0.98 Å. At a charge of −1, it has 1 H at 0.76 Å, and one H atom has moved 2.0 Å towards it.", "At a charge of −1, DD-RSH-CAM leaves a force of 1.2 eV/Å, net of any in the perfect cell, on an atom, so that state might gain up to some tenths of an eV by relaxing.", "Where this defect's charge is −1, an atom has left its site, or a carrier lies some way off, so the defect has no clear centre. The size correction's point charge is then put at whichever of several places, among the defect's parts, makes the correction largest. One point charge describes so extended a defect only roughly, so that energy and its levels are less sure.", "At −1 the search also started from H₂, which this H may form by taking one of the host's protons. Where that left a charge with several likely forms, r²SCAN relaxed each, and chose among them. A lower form that none of the starts leads to isn't ruled out."]}, "run_times": {"this_property": ["Our DFT code, r²SCAN DFPT permittivity and Born charges with their ground state (31 atoms, 36 k-points, further k-points of its own for the field's response): 23 s on 16 vCPUs (AMD EPYC).", "Our DFT code, RPA@r²SCAN dielectric matrix at one q-point with its ground state (31 atoms, 2 k-points, 1,486 empty bands, 150 eV screening cutoff): 43 s on 16 vCPUs (AMD EPYC).", "Our DFT code, DD-RSH-CAM single point (31 atoms, 3×3×3 k-mesh): 2.7 min on 16 vCPUs (AMD EPYC).", "Our DFT code, DD-RSH-CAM's screened stand-in single point with band energies (31 atoms, 3×3×3 k-mesh, bands at 1 k-point): 2.8 min on 16 vCPUs (AMD EPYC).", "Our DFT code, r²SCAN single point (31 atoms, 36 k-points): 9 s on 16 vCPUs (AMD EPYC).", "Our DFT code, HSE06 single point with band energies (31 atoms, 3×3×3 k-mesh, bands at 1 k-point): 2.9 min on 16 vCPUs (AMD EPYC).", "Our DFT code, r²SCAN single point with band energies (31 atoms, 60 k-points, bands at 4 k-points): 11 s on 16 vCPUs (AMD EPYC).", "Our DFT code, r²SCAN DFPT Γ-point phonons, permittivity and Born charges with their ground state (31 atoms, 36 k-points, further k-points of its own for the field's response): 97 s on 16 vCPUs (AMD EPYC).", "pydefect, finite-size charge corrections, 22 runs: 2 to 4 s each on 4 vCPUs (AMD EPYC), summing to 61 s.", "Its runs, timed or not, include those on the perfect crystal, and the semilocal search for the defect's structures."]}}